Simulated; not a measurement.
{"formula": "Ba2In15Bi2", "space_group": "R-3m", "property": "plasma frequency and Fermi velocity", "method": {"name": "r²SCAN", "program": "The DFT code and BoltzTraP2 26.3.1", "known_error": "In our tests on 28 metals, its plasma frequencies missed the measured ones by 13% in the median and were mostly too high, most of all in the magnets Fe and FeSn, at 1.7 and 2.6 times the measured."}, "notes": ["BoltzTraP2 interpolated the bands from 2317 irreducible k-points. The sums over the Fermi surface are at 300 K, without spin–orbit coupling. The plasma frequency is Drude's, unscreened. All electrons are taken to have one mean free path λ, which isn't calculated. Correlations that make electrons heavier are left out."], "values": {"plasma_frequency_eV": 4.32, "rms_fermi_velocity_1e5_m_per_s": 6.79, "resistivity_times_mean_free_path_1e-16_ohm_m2": 19.3, "lowest_plasma_frequency_eV": 4.08, "highest_plasma_frequency_eV": 4.76, "resistivity_times_mean_free_path_along_best_axis_1e-16_ohm_m2": 16.5, "resistivity_times_mean_free_path_along_worst_axis_1e-16_ohm_m2": 21.0}, "structure": {"cell": {"a": 10.692, "c": 16.853}, "sites": [["Ba", "6c", 0, 0, 0.3408], ["In", "9d", 0.5, 0, 0.5], ["In", "18f", 0.2879, 0, 0], ["In", "18h", 0.1599, 0.8401, 0.4715], ["Bi", "6c", 0, 0, 0.1195]], "relaxed_in": "r²SCAN", "starting_structure": "a calculated one from the Alexandria database"}, "ground_state": {"method": "r²SCAN", "program": "dft", "energy_above_hull_meV_per_atom": 105, "magnetic_order": "none"}, "notes_on_the_results": {"notes": ["The plasma frequency is 4.08 eV in the ab plane and 4.76 along c, with a root mean square of 4.32. On their own k-mesh, these sums have 0.45 states per eV and atom at the Fermi level.", "The resistivity times λ is 21.0 × 10⁻¹⁶ Ω m² in the ab plane and 16.5 along c, with a harmonic mean of 19.3."]}, "run_times": {"this_property": ["r²SCAN single point with band energies, 12 runs (19 atoms, 108 k-points): from 22 s (bands at 26 k-points) to 5.2 min (bands at 1,024 k-points) on 16 vCPUs (Intel Xeon), summing to 23 min.", "BoltzTraP2, band interpolation and Boltzmann transport, 6 runs (19 atoms, 8 bands): from 2 s (26 irreducible k-points) to 31 s (2,317 irreducible k-points) on 4 vCPUs (AMD EPYC), summing to 50 s.", "Together these used 6.1 vCPU-hours."]}}